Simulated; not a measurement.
{"formula": "ScCu4Zn2Al", "space_group": "R-3m", "property": "electric field gradients and quadrupole couplings", "method": {"name": "r²SCAN", "program": "dft", "known_error": "In our tests on 74 crystals, 83 quadrupole couplings of various elements lay typically 10% from the measured ones, and within 25% four times in five, though small ones can be far off."}, "caution": "Some of these results are doubtful; see the notes after them.", "structure": {"cell": {"a": 4.217, "c": 21.248}, "sites": [["Sc", "3a", 0, 0, 0], ["Cu", "6c", 0, 0, 0.1289], ["Cu", "6c", 0, 0, 0.3848], ["Zn", "6c", 0, 0, 0.2514], ["Al", "3b", 0, 0, 0.5]], "relaxed_in": "r²SCAN", "starting_structure": "a calculated one from the Alexandria database"}, "values": {"sites": null}, "ground_state": {"method": "r²SCAN", "program": "dft", "energy_above_hull_meV_per_atom": 99, "magnetic_order": "none"}, "notes_on_the_results": {"notes": ["The gradients are for atoms at rest. Vzz is the tensor's principal value of largest size, in 10²¹ V/m², and η its asymmetry. C_Q is the size of eQVzz/h, for ⁶³Cu, which has spin 3/2 and Q = −220 mb (Stone, IAEA, INDC(NDS)-0833, 2021). A site's number counts its element's sites in the structure's order. None is given as a value, since a gradient at Cu didn't settle.", "The gradient at Cu1 didn't settle, since its Vzz of about +0.06 changes by 0.05 on a coarser mesh of k-points.", "At Cu2, Vzz = +1.82 along c (towards a neighbouring Al) and η = 0, so ⁶³Cu has C_Q = 9.69 MHz and its NQR line at 4.84 MHz.", "By Löwdin's projections, Cu2's d orbitals hold 9.74 electrons, and dxy + dx²−y² − (dxz + dyz)/2 − dz² is +0.02, with z along the axis of Vzz. These counts move charge from anions to cations, so they compare only between sites with like neighbours, and to about 0.03 electron. A positive imbalance makes Vzz more positive, but uneven p orbitals, which aren't counted, often outweigh it.", "Vzz at other sites: Sc −0.88, Zn +1.40, Al +0.18.", "At another element's site that isn't called unsure, a coarser mesh of k-points may change the gradient by up to a quarter, or by 0.04 × 10²¹ V/m² where it is small."]}, "run_times": {"this_property": ["r²SCAN single point with electric field gradients (8 atoms, 4,000 k-points): 15 s on 16 vCPUs (AMD EPYC).", "r²SCAN single point with electric field gradients (8 atoms, 1,728 k-points): 40 s on 4 vCPUs (Intel Xeon).", "r²SCAN single point (8 atoms, 864 k-points): 26 s on 4 vCPUs (AMD EPYC).", "Together these used 8.4 vCPU-minutes."]}}